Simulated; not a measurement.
{"formula": "LiCu2AsSe4", "space_group": "I-42m", "property": "band gap", "method": {"name": "HSE06, without phonons or spin–orbit coupling, but for the values that name the coupling", "program": "dft", "known_error": "In our tests on 80 compounds of Cu or Ag, HSE06 missed the measured gap by 0.35 eV on average, and was usually too narrow."}, "notes": ["The change that spin–orbit coupling makes to the gap is from HSE06 made self-consistent with it."], "values": {"band_gap_eV": 0.92, "gap_type": "direct", "valence_top_at": "Γ", "conduction_bottom_at": "Γ", "least_direct_gap_eV": 0.92, "band_gap_with_spin_orbit_eV": 0.84, "least_direct_gap_with_spin_orbit_eV": 0.84}, "structure": {"cell": {"a": 5.751, "c": 10.728}, "sites": [["Li", "2a", 0, 0, 0], ["Cu", "4d", 0, 0.5, 0.25], ["As", "2b", 0, 0, 0.5], ["Se", "8i", 0.2364, 0.2364, 0.3672]], "relaxed_in": "r²SCAN", "starting_structure": "a calculated one from the Alexandria database"}, "ground_state": {"method": "r²SCAN", "program": "dft", "energy_above_hull_meV_per_atom": 11, "band_gap_eV": 0.23, "magnetic_order": "none"}, "run_times": {"this_property": ["HSE06 single point with band energies, 2 runs (8 atoms, 5×5×5 k-mesh): 24 s (bands at 3 k-points) and 52 s (bands at 2 k-points) on 16 vCPUs.", "HSE06 single point (8 atoms, 5×5×5 k-mesh): 44 s on 16 vCPUs (Intel Xeon).", "r²SCAN+SOC single point with band energies (8 atoms, 75 k-points, with a search for the band edges over many further k-points): 20 s on 16 vCPUs (Intel Xeon).", "HSE06+SOC single point (8 atoms, 5×5×5 k-mesh): 2.9 min on 16 vCPUs (AMD EPYC).", "HSE06+SOC single point with band energies (8 atoms, 5×5×5 k-mesh, bands at 3 k-points): 4.0 min on 32 vCPUs (Intel Xeon).", "Together these used 3.5 vCPU-hours."]}}